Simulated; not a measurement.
{"formula": "HfZrO4", "space_group": "P-4m2", "property": "Seebeck coefficient against doping and temperature", "of": {"carriers": "holes"}, "method": {"name": "Boltzmann equation at a constant relaxation time, on HSE06's bands with spin–orbit coupling, as our own script fitted them to its levels and r²SCAN's", "program": "The DFT code and BoltzTraP2 26.3.1"}, "notes": ["BoltzTraP2 interpolated the bands from 327 k-points that symmetry leaves distinct, and misses further points near the edges by about 1 meV.", "Each mass is that of one parabolic band with as many holes and the same conductivity or Seebeck coefficient.", "The values without an axis are for grains of all orientations side by side.", "While one sign of carrier conducts, the coefficient depends on how the relaxation time changes with energy, and not on its length. The second set of values has scattering in proportion to the density of states, which in doped crystals missed measurements by more, nearly always falling short, and sometimes had the wrong sign.", "Doping only moves the Fermi level in the static crystal's bands, which is crude at 10²¹ per cm³. Phonon drag and polarons are left out, and whether the crystal can be so doped or so heated isn't calculated.", "The remaining notes are on the crystal's structure and ground state.", "The gap in r²SCAN is typically 20 to 30% too narrow, by our tests."], "caution": "Some of these results are doubtful; see the notes after them.", "structure": {"cell": {"a": 3.589, "c": 5.215}, "sites": [["Hf", "1a", 0, 0, 0], ["Zr", "1c", 0.5, 0.5, 0.5], ["O", "2g", 0, 0.5, 0.1951], ["O", "2g", 0, 0.5, 0.6979]], "relaxed_in": "r²SCAN", "starting_structure": "an ordered model of a disordered alloy, made by putting other elements into a structure from the Materials Project or the Crystallography Open Database and relaxing it with the learned potential PET-OMat"}, "values": {"net_doping_per_cm3": [1e+18, 1e+19, 1e+20, 1e+21], "seebeck_coefficient_microvolt_per_K": {"300 K": [766, 568, 373, 191], "600 K": [860, 662, 464, 270], "900 K": [906, 708, 509, 312]}, "seebeck_coefficient_with_scattering_by_density_of_states_microvolt_per_K": {"300 K": [656, 459, 268, 122], "600 K": [798, 600, 403, 220], "900 K": [865, 667, 469, 277]}, "seebeck_coefficient_by_axis_microvolt_per_K": {"a": {"300 K": [752, 554, 360, 185], "600 K": [857, 659, 461, 268], "900 K": [903, 705, 507, 310]}, "c": {"300 K": [786, 588, 390, 199], "600 K": [865, 667, 469, 273], "900 K": [908, 710, 512, 315]}}, "conductivity_over_relaxation_time_1e18_per_ohm_m_s": {"300 K": [0.016, 0.16, 1.6, 15], "600 K": [0.013, 0.13, 1.3, 13], "900 K": [0.012, 0.12, 1.2, 12]}, "conductivity_over_relaxation_time_by_axis_1e18_per_ohm_m_s": {"a": {"300 K": [0.014, 0.14, 1.4, 12], "600 K": [0.011, 0.11, 1.1, 11], "900 K": [0.0099, 0.099, 0.98, 9.7]}, "c": {"300 K": [0.02, 0.2, 2.0, 20], "600 K": [0.018, 0.18, 1.8, 18], "900 K": [0.017, 0.17, 1.7, 17]}}, "fermi_level_below_the_valence_band_top_eV": {"300 K": [-0.15, -0.09, -0.03, 0.04], "600 K": [-0.38, -0.26, -0.14, -0.02], "900 K": [-0.63, -0.45, -0.27, -0.08]}, "conductivity_mass_in_electron_masses": {"300 K": [1.8, 1.8, 1.8, 1.9], "600 K": [2.1, 2.1, 2.1, 2.2], "900 K": [2.3, 2.3, 2.3, 2.4]}, "seebeck_mass_in_electron_masses": {"300 K": [8.3, 8.3, 8.4, 8.9], "600 K": [8.6, 8.6, 8.6, 8.6], "900 K": [8.1, 8.1, 8.1, 8.1]}, "highest_power_factor_over_relaxation_time_1e10_W_per_m_K2_s": {"300 K": 54, "600 K": 95, "900 K": 120}, "doping_at_that_power_factor_per_cm3": {"300 K": 1e+21, "600 K": 1e+21, "900 K": 1e+21}, "seebeck_coefficient_at_that_power_factor_microvolt_per_K": {"300 K": 191, "600 K": 270, "900 K": 312}, "gap_of_these_bands_eV": 5.96}, "ground_state": {"method": "r²SCAN", "program": "dft", "energy_above_hull_meV_per_atom": 38, "magnetic_order": "none"}, "notes_on_the_results": {"notes": ["The bands are r²SCAN's, corrected by a fit to HSE06's own levels at 64 k-points. Near the edges the fit misses a point that is left out of it by about 4 meV, on average.", "The bands have a gap of 5.96 eV, against a gap of 4.84 eV in r²SCAN with spin–orbit coupling.", "Within 0.3 eV of their top, the valence bands have maxima at Z (one valley, shared by 2 bands), at a point near k = (0.22, 0.22, 0) (4 valleys, with one spin, 0.01 eV lower), at a point near k = (0.21, 0.2, 0) (4 valleys, with one spin, 0.03 eV lower), at A (one valley, 0.04 eV lower) and further off at other points. Here k is in the reciprocal axes of the conventional cell. Valleys with a barrier of under 15 meV between them count as one. Where the coupling parts the spins, a valley that is named for a point may lie beside it.", "The highest power factor is sought among the dopings of 10¹⁷ to 10²¹ per cm³ that give the coefficient the carriers' own sign, and leave the Fermi level within 0.5 eV of the gap. At 300, 600 and 900 K it is still rising at one of those limits."], "on_the_method": {"known_error": "In our only tests with gaps over 1 eV in r²SCAN, on three oxides and TiCoSb, whose gaps reach 2.2 eV, it fell short of all 14 measured coefficients, typically by a third."}}, "run_times": {"this_property": ["r²SCAN+SOC single point with band energies, 5 runs (6 atoms, 150 k-points): from 11 s (bands at 4 k-points) to 21 s (bands at 72 k-points) on 4 vCPUs (AMD EPYC), summing to 79 s.", "r²SCAN+SOC single point with band energies, 2 runs (6 atoms, 150 k-points): 9 s (bands at 121 k-points) and 12 s (bands at 120 k-points) on 16 vCPUs (AMD EPYC).", "Gaussian-process model of a hybrid's correction to the bands, 3 runs: 2 to 3 s each on 4 vCPUs (AMD EPYC), summing to 7 s.", "HSE06+SOC single point with band energies, 2 runs (6 atoms, 72 k-points, light settings): 42 s (bands at 28 k-points) and 57 s (bands at 20 k-points) on 16 vCPUs (AMD EPYC).", "BoltzTraP2, band interpolation and Boltzmann transport (6 atoms, 18 bands, 327 irreducible k-points): 12 s on 4 vCPUs (AMD EPYC).", "BoltzTraP2, band interpolation and search for valleys (6 atoms, 18 bands, 327 irreducible k-points): 5 s on 4 vCPUs (AMD EPYC).", "Together these used 39 vCPU-minutes."]}}